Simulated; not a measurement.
{"formula": "MgHfZn3", "space_group": "Cmcm", "property": "relaxed structure and formation energy", "method": {"name": "r²SCAN", "program": "dft", "known_error": "On alloys and other crystals with few anions or none in our tests, it missed measured formation enthalpies by 0.05 eV per atom and volumes by 1.5% on average. Its competing phases and elements may have used any of our builds. Put on one zero, their energies agreed within 0.13 meV per atom in nine of ten, but about one magnetic run in fifty ended in another state."}, "notes": ["A learned potential took the relaxation's first steps, and DFT finished it. No distortion of lower symmetry was looked for, except any that an order of spins or orbitals brings, so the crystal may be unstable against one.", "The values with spin–orbit coupling rest on a further run, with no atom moved. All the others leave it out.", "The hull is built from a list of measured and predicted phases of these elements, in the same method. Most of those were relaxed by a learned potential and then loosely by DFT, which in a few left the potential's cell as it was.", "In our tests the cohesive energies of 22 transition metals missed by 0.4 eV per atom on average, and a compound carries its elements' errors in proportion.", "The states at the Fermi level are averaged over about 0.1 eV.", "A label such as Zn1 counts that element's sites, in the structure's order.", "The formation energy is relative to hcp Mg, hcp Hf and hcp Zn.", "Our list of phases has no other structure of this formula, so none was compared."], "structure": {"cell": {"a": 3.121, "b": 25.218, "c": 4.305}, "sites": [["Mg", "4c", 0, 0.215, 0.25], ["Hf", "4c", 0, 0.9281, 0.25], ["Zn", "4c", 0, 0.3279, 0.25], ["Zn", "4c", 0, 0.5243, 0.25], ["Zn", "4c", 0, 0.6215, 0.25]], "relaxed_in": "r²SCAN", "before_relaxation": {"source": "a calculated one from the Alexandria database", "space_group": "Cmcm", "cell": {"a": 3.111, "b": 25.6, "c": 4.365}, "sites": [["Mg", "4c", 0, 0.2157, 0.25], ["Hf", "4c", 0, 0.928, 0.25], ["Zn", "4c", 0, 0.3274, 0.25], ["Zn", "4c", 0, 0.5242, 0.25], ["Zn", "4c", 0, 0.6218, 0.25]]}}, "values": {"formation_energy_eV_per_atom": -0.197, "energy_above_hull_meV_per_atom": 32, "cohesive_energy_eV_per_atom": 2.69, "band_gap_eV": 0.0, "states_at_fermi_level_per_eV_per_atom": 0.47, "unenhanced_sommerfeld_coefficient_mJ_per_K2_per_mol_of_atoms": 1.1, "density_g_per_cm3": 7.82, "volume_Å3_per_atom": 16.94, "magnetic_order": "none", "formation_energy_with_spin_orbit_eV_per_atom": -0.197, "band_gap_with_spin_orbit_eV": 0.0, "states_at_fermi_level_with_spin_orbit_per_eV_per_atom": 0.47, "dimensions_of_bonding": 3, "is_polar": false, "nearest_neighbours_Å": {"Zn–Zn": 2.45, "Mg–Zn": 2.83, "Hf–Zn": 2.88}, "neighbours": {"Mg": "7 Zn (2 at 2.83, 1 at 2.85 and 4 at 2.87 Å) and 6 Mg (2 at 3.12 and 4 at 3.19 Å)", "Hf": "12 Zn at 2.88 to 2.97 Å and 2 Hf at 3.12 Å", "Zn1": "4 Zn (2 at 2.50 and 2 at 3.12 Å, the nearest two 119° apart), 5 Mg (1 at 2.85 and 4 at 2.87 Å) and 2 Hf at 2.97 Å", "Zn2": "5 Zn (1 at 2.45, 2 at 2.48 and 2 at 3.12 Å) and 6 Hf (2 at 2.88 and 4 at 2.92 Å)", "Zn3": "5 Zn (1 at 2.45, 2 at 2.50 and 2 at 3.12 Å), 2 Mg at 2.83 Å and 4 Hf at 2.94 Å"}, "lowest_mixture_of_other_formulas": [{"formula": "MgHfZn4", "space_group": "P6/mmm", "share_of_atoms": 0.6, "formation_energy_eV_per_atom": -0.239, "structure_is_by_analogy": true}, {"formula": "HfZn2", "space_group": "Fd-3m", "share_of_atoms": 0.3, "formation_energy_eV_per_atom": -0.288, "structure_is_from": "the Materials Project"}, {"formula": "Mg", "share_of_atoms": 0.1}], "energy_above_that_mixture_meV_per_atom": 32}, "notes_on_the_results": {"notes": ["No lower state came from starting with parallel or opposed spins."]}, "run_times": {"relaxation_and_ground_state": ["The learned potential PET-MAD, first guess at the structure, which DFT may not use (10 atoms): 13 s on 4 vCPUs (AMD EPYC).", "r²SCAN single point, 3 runs (10 atoms): from 16 s (384 k-points, light settings) to 22 s (80 k-points, spin-polarised) on 4 vCPUs (AMD EPYC), summing to 55 s.", "r²SCAN single point, 9 runs: from 9 s (10 atoms, 336 k-points, spin-polarised, light settings) to 30 s (20 atoms, 192 k-points, spin-polarised, light settings) on 16 vCPUs (AMD EPYC), summing to 2.6 min.", "r²SCAN relaxation, 2 runs (10 atoms, 6 steps): 17 s (405 k-points) and 24 s (720 k-points) on 16 vCPUs (AMD EPYC).", "r²SCAN single point with band energies (10 atoms, 405 k-points, bands at 346 k-points): 18 s on 16 vCPUs (AMD EPYC).", "r²SCAN single point with density of states (10 atoms, 140 k-points, 1,120-point k-mesh for the density of states): 11 s on 16 vCPUs (AMD EPYC).", "r²SCAN+SOC single point with density of states (10 atoms, 140 k-points, 1,120-point k-mesh for the density of states): 38 s on 16 vCPUs (AMD EPYC).", "Together these used 75 vCPU-minutes."]}}